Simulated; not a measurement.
{"formula": "NaCu2AuCl8", "space_group": "P2/m", "property": "band gap", "method": {"name": "HSE06, without phonons or spin–orbit coupling, but for the values that name the coupling", "program": "dft", "known_error": "In our tests on 44 magnetic insulators of 3d metals, HSE06 missed the measured gap, mostly an edge of absorption, by 0.7 eV on average, and was usually too wide."}, "notes": ["Whether the gap is direct is judged in the zone of the magnetic cell, which is twice as large as the crystal's primitive cell and folds its bands.", "Excitations within a partly filled d shell can absorb light far below this gap.", "That is with the moments along c, and is only an estimate, since a magnet's band edges may be other states in the two methods.", "The remaining notes are on the crystal's structure and ground state.", "r²SCAN binds monovalent Cu in halides too weakly against divalent Cu and the metal, by 0.3 to 0.5 eV for each Cu atom in our tests against measurement. So it makes the real CuCl, CuBr and CuI unstable, and halides with less Cu too stable.", "r²SCAN+rVV10 can choose the wrong magnetic order, or give one to a crystal that really has none."], "caution": "The crystal's structure or ground state is in some doubt; see the notes after the results.", "structure": {"cell": {"a": 5.934, "b": 6.879, "c": 6.839, "beta": 91.39}, "sites": [["Na", "1a", 0, 0, 0], ["Cu", "2l", 0.5, 0.2528, 0.5], ["Au", "1b", 0, 0.5, 0], ["Cl", "2m", 0.2929, 0, 0.6293], ["Cl", "2n", 0.2805, 0.5, 0.6121], ["Cl", "4o", 0.2456, 0.2733, 0.1371]], "relaxed_in": "r²SCAN+rVV10", "starting_structure": "a calculated one from the Alexandria database"}, "values": {"band_gap_eV": 2.52, "gap_type": "indirect", "least_direct_gap_eV": 2.6, "band_gap_with_spin_orbit_eV": 2.5, "sizes_of_the_largest_moments_within_atomic_spheres_μB": {"Cu": 0.65, "Cl": 0.15}}, "ground_state": {"method": "r²SCAN+rVV10", "program": "dft", "energy_above_hull_meV_per_atom": 49, "band_gap_eV": 1.23, "band_gap_with_spin_orbit_eV": 1.22, "magnetic_order": "antiferromagnetic"}, "notes_on_the_results": {"notes": ["The gap with spin–orbit coupling is HSE06's, less the 0.02 eV that the coupling takes from the gap in r²SCAN+rVV10 on this structure.", "The remaining notes are on the crystal's structure and ground state.", "The crystal's strongest bonds, judged by their lengths, formed layers before its relaxation, and now form a three-dimensional network."]}, "run_times": {"this_property": ["HSE06 single point with band energies (24 atoms, 16 k-points, bands at 1 k-point, spin-polarised): 28 s on 32 vCPUs (AMD EPYC)."]}}